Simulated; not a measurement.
{"material": "amorphous SiO₂/largely crystalline HfO₂ with an oxide layer of Cs", "family": "dipole layers between amorphous silica and largely crystalline hafnia", "design": {"dopant": "Cs", "codopant": null, "share": 50}, "added_cations_1e14_per_cm2": {"Cs": 7.26}, "method": "Learned potentials made this structure. NEP89 quenched the two films, and PET-MAD relaxed them, and then, with every mass set to 25 u, melted the middle of the stack at 5000 K, held it at 3200 K for 4.5 ps, cooled it to 1400 K in 9 ps and then to 100 K, and relaxed it. r²SCAN at 500 eV (PAW, Γ point, dipole correction) then relaxed it for up to 12 steps, towards 0.12 eV/Å. Atoms tagged 0 stayed where the potentials put them, and those tagged 2 moved as one body. The undoped stacks' and crystalline oxides' values were calculated beforehand in the DFT code, with the same PAW files. A threshold shift is the vacuum step of a blank, which is the same stack with a layer of HfO₂, less this stack's.", "check_against_measurements": "This method missed its check: for six elements, differences between mean shifts were 0.32 V off, where 0.25 was allowed and predicting no change gives 0.44. That supports a large change's direction, and not its size. The other quantities are unchecked. No measured shift was compared for Cs.", "limits": "There is no silicon channel, gate metal or fixed charge, and the layer was put at the interface by hand. The potentials have no explicit long-range electrostatics. PET-MAD's energies favour large dipoles more than r²SCAN's do, so it probably exaggerates differences between layers. The slab's free faces can set its gap. The melt's height is fixed by an assumed volume for each oxide, which the added thickness mostly repeats.", "note": "This is one small glass. Its step scatters from glass to glass by 0.6 to 1.2 V, depending on the layer, so only the mean of many is a prediction. A state's shares are as the DFT code divides it among the atoms, and another division would give other shares.", "zero_of_the_shifts": "The blank only adds HfO₂ to HfO₂, which should shift nothing, yet its vacuum step lies 0.26 ± 0.05 V from that of the stack with no layer, for an unknown cause. So the zero of these shifts is unsure by about that much, and those from the blank were mostly more negative than the measured ones.", "threshold_shift_of_all_cells_V": {"mean": -2.41, "standard_error": 0.131, "cells": 118, "mean_from_the_stack_with_no_layer": -2.133}, "r2SCAN": {"vacuum_step_hafnia_less_silica_eV": 1.712, "slab_gap_eV": 2.423, "highest_filled_state_shares": {"O": 0.91, "Si": 0.0, "Hf": 0.06, "Cs": 0.03}, "lowest_empty_state_shares": {"O": 0.73, "Si": 0.24, "Hf": 0.0, "Cs": 0.03}, "threshold_shift_V": -3.607, "largest_force_left_eV_per_angstrom": 0.822, "dopants": {"Cs": {"effective_coordination_number": 5.69, "oxygen_bond_angstrom": 3.042, "share_of_its_oxygens_on_Si": 0.71, "share_of_its_oxygens_on_Hf": 0.29}}, "Si_O_Si_bridges": 45, "oxygens_on_one_Si": 6, "O_O_bonds": 0}, "structure_from_the_learned_potentials": {"cell_angstrom": [10.5, 10.5, 31.0], "elements": "O O O O Si Si O Si Si Si Si O O Si O O O O Si O O O Si O O O Si Si O Si Si Si Si O O O O Si O O O Si O Si O O O O Si O O O O O O Si Si O Si O O O O O Si O O O O Si O O Hf O O O O O O O O O O O O O O Hf O Hf O Hf O O Hf O O O O O Hf Hf O Hf O O O O O Hf O Hf Hf Hf O Hf O Hf O Hf O O O O O O Hf Hf Hf O Hf O O O Hf Hf Hf O O O O Hf Hf O O O Cs O Cs Cs Cs Cs O Cs Cs Cs", "tags": "111001101011111101001001001001000101011101111011100000110100111010100101112111121122211222112212121121212222222112221212121211122212112121121112111111111111", "positions_angstrom": [[10.195, 4.753, 9.326], [2.011, 7.105, 13.651], [1.469, 4.579, 14.059], [1.158, 9.436, 7.529], [10.282, 9.322, 8.336], [6.906, 5.88, 12.74], [3.684, 9.079, 12.995], [3.871, 9.848, 6.844], [0.991, 3.942, 12.693], [7.702, 5.45, 6.795], [3.749, 0.215, 9.734], [4.808, 3.522, 14.681], [1.161, 2.714, 9.884], [2.143, 8.719, 13.562], [4.445, 7.349, 11.159], [7.688, 1.879, 12.589], [6.388, 6.367, 6.596], [10.5, 0.813, 11.443], [8.786, 3.986, 9.188], [4.925, 8.612, 6.674], [1.342, 4.871, 11.402], [4.45, 1.598, 9.165], [5.206, 7.167, 7.357], [8.926, 9.229, 12.05], [5.641, 7.363, 8.922], [8.546, 9.056, 5.756], [5.017, 5.08, 14.981], [4.771, 2.083, 7.652], [7.656, 3.997, 6.061], [1.131, 4.35, 9.887], [1.164, 9.407, 5.918], [3.706, 4.853, 8.252], [9.131, 0.048, 6.159], [4.725, 5.037, 9.538], [3.899, 6.18, 7.316], [9.95, 3.481, 12.678], [9.299, 10.493, 7.788], [8.384, 3.229, 12.253], [6.312, 8.921, 12.429], [5.516, 5.87, 13.544], [9.624, 7.906, 7.875], [10.375, 9.666, 11.511], [3.519, 5.753, 15.29], [7.815, 8.67, 13.167], [4.749, 9.953, 10.728], [0.422, 7.996, 5.51], [2.477, 0.625, 10.609], [6.6, 5.945, 11.114], [5.364, 6.414, 10.204], [3.931, 3.467, 7.42], [6.352, 2.299, 7.52], [4.395, 0.877, 6.609], [0.125, 0.099, 5.452], [2.744, 9.601, 5.659], [1.907, 9.533, 14.876], [1.333, 1.646, 11.101], [9.46, 7.758, 6.24], [1.123, 9.089, 12.3], [7.792, 2.586, 6.866], [8.871, 6.288, 6.019], [7.647, 4.477, 12.988], [8.246, 3.468, 10.591], [7.95, 7.035, 13.134], [8.246, 1.367, 5.877], [4.79, 8.769, 11.891], [8.867, 2.793, 8.077], [1.81, 2.517, 12.397], [2.251, 5.004, 8.951], [7.91, 5.144, 8.401], [1.964, 5.997, 14.857], [3.472, 9.816, 8.432], [10.435, 9.296, 9.916], [1.925, 2.481, 19.871], [3.26, 0.605, 19.891], [1.502, 9.492, 25.545], [5.719, 6.011, 21.655], [8.484, 7.764, 19.878], [2.039, 2.474, 18.029], [6.039, 0.775, 19.814], [6.744, 5.994, 25.548], [3.208, 9.461, 21.897], [3.194, 6.028, 21.876], [1.816, 7.742, 23.728], [9.559, 9.497, 25.495], [9.556, 6.001, 25.503], [8.438, 9.476, 21.873], [8.454, 2.502, 21.891], [5.597, 0.744, 25.116], [4.346, 4.252, 23.535], [8.188, 5.998, 24.026], [3.258, 7.758, 19.859], [4.6, 7.751, 21.376], [4.346, 0.745, 23.53], [7.072, 4.246, 23.732], [7.189, 6.001, 20.287], [7.071, 0.746, 23.732], [0.782, 7.76, 19.839], [4.302, 6.004, 25.493], [8.435, 6.015, 21.861], [3.278, 4.375, 19.88], [5.6, 4.246, 25.12], [4.57, 0.78, 21.379], [7.07, 7.746, 23.734], [4.568, 4.225, 21.395], [1.82, 0.744, 23.728], [9.599, 0.746, 23.542], [9.558, 2.496, 25.497], [6.745, 9.496, 25.548], [1.817, 4.248, 23.722], [2.934, 9.494, 24.012], [4.303, 9.497, 25.485], [9.905, 0.742, 21.376], [1.939, 9.486, 20.317], [0.354, 0.744, 25.123], [9.598, 4.248, 23.543], [5.596, 7.745, 25.12], [5.993, 5.474, 16.174], [0.354, 4.245, 25.124], [8.491, 4.251, 19.885], [0.352, 7.743, 25.126], [0.771, 4.374, 19.829], [1.501, 5.991, 25.546], [0.479, 9.466, 21.742], [1.501, 2.498, 25.539], [6.057, 4.237, 19.875], [3.248, 2.499, 21.79], [7.226, 2.492, 20.328], [2.937, 5.996, 24.015], [8.187, 9.496, 24.024], [4.304, 2.497, 25.484], [9.903, 4.24, 21.36], [6.745, 2.496, 25.544], [5.756, 2.493, 21.682], [0.43, 2.486, 21.486], [8.189, 2.496, 24.022], [9.86, 7.745, 21.39], [2.936, 2.497, 24.01], [6.037, 7.761, 19.808], [5.72, 9.505, 21.653], [9.599, 7.743, 23.542], [0.475, 6.021, 21.703], [1.933, 6.001, 20.273], [7.194, 9.514, 20.298], [4.346, 7.744, 23.532], [0.986, 6.314, 16.036], [8.482, 0.743, 19.922], [1.886, 1.797, 15.417], [7.95, 9.303, 14.579], [4.5, 7.944, 17.005], [6.091, 0.871, 14.695], [4.802, 3.139, 11.945], [10.15, 8.815, 16.616], [0.754, 0.581, 19.821], [4.741, 3.05, 17.57], [8.948, 4.887, 16.172], [7.448, 0.474, 10.112]]}, "structure_after_r2SCAN": {"cell_angstrom": [10.5, 10.5, 31.0], "elements": "O O O O Si Si O Si Si Si Si O O Si O O O O Si O O O Si O O O Si Si O Si Si Si Si O O O O Si O O O Si O Si O O O O Si O O O O O O Si Si O Si O O O O O Si O O O O Si O O Hf O O O O O O O O O O O O O O Hf O Hf O Hf O O Hf O O O O O Hf Hf O Hf O O O O O Hf O Hf Hf Hf O Hf O Hf O Hf O O O O O O Hf Hf Hf O Hf O O O Hf Hf Hf O O O O Hf Hf O O O Cs O Cs Cs Cs Cs O Cs Cs Cs", "tags": "111001101011111101001001001001000101011101111011100000110100111010100101112111121122211222112212121121212222222112221212121211122212112121121112111111111111", "positions_angstrom": [[10.196, 4.753, 9.321], [1.943, 6.999, 13.709], [1.579, 4.44, 14.062], [1.158, 9.436, 7.529], [10.282, 9.322, 8.336], [6.941, 5.974, 12.803], [3.526, 9.029, 12.968], [3.871, 9.848, 6.844], [1.036, 3.894, 12.687], [7.702, 5.45, 6.795], [3.731, 0.219, 9.732], [5.4, 3.684, 15.122], [1.119, 2.703, 9.867], [1.992, 8.612, 13.53], [4.367, 7.356, 11.134], [7.719, 1.965, 12.729], [6.388, 6.367, 6.596], [10.483, 0.774, 11.442], [8.786, 3.986, 9.188], [4.925, 8.612, 6.674], [1.372, 4.836, 11.401], [4.45, 1.598, 9.165], [5.206, 7.167, 7.357], [8.786, 9.287, 11.897], [5.641, 7.363, 8.922], [8.546, 9.056, 5.756], [5.219, 5.282, 15.264], [4.771, 2.083, 7.652], [7.656, 3.997, 6.061], [1.132, 4.341, 9.886], [1.164, 9.407, 5.918], [3.706, 4.853, 8.252], [9.131, 0.048, 6.159], [4.727, 5.035, 9.543], [3.899, 6.18, 7.316], [9.985, 3.474, 12.663], [9.299, 10.493, 7.788], [8.404, 3.294, 12.289], [6.196, 8.903, 12.449], [5.632, 5.968, 13.727], [9.624, 7.906, 7.875], [10.294, 9.636, 11.475], [3.567, 5.633, 15.259], [7.728, 8.785, 13.096], [4.691, 9.969, 10.759], [0.422, 7.996, 5.51], [2.407, 0.582, 10.537], [6.541, 6.01, 11.187], [5.331, 6.426, 10.222], [3.931, 3.467, 7.42], [6.352, 2.299, 7.52], [4.395, 0.877, 6.609], [0.125, 0.099, 5.452], [2.744, 9.601, 5.659], [1.646, 9.497, 14.777], [1.306, 1.619, 11.064], [9.46, 7.758, 6.24], [0.965, 8.921, 12.26], [7.792, 2.586, 6.866], [8.871, 6.288, 6.019], [7.74, 4.595, 12.961], [8.268, 3.467, 10.606], [7.988, 7.164, 13.118], [8.246, 1.367, 5.877], [4.683, 8.764, 11.907], [8.867, 2.793, 8.077], [1.805, 2.446, 12.371], [2.251, 5.004, 8.951], [7.91, 5.144, 8.401], [2.004, 5.864, 14.888], [3.472, 9.816, 8.432], [10.44, 9.277, 9.897], [0.504, 2.297, 19.225], [1.88, 0.524, 19.234], [0.199, 9.336, 24.915], [4.413, 5.821, 20.949], [7.161, 7.624, 19.255], [0.216, 2.382, 17.357], [4.676, 0.613, 19.172], [5.442, 5.838, 24.917], [1.907, 9.349, 21.262], [1.907, 5.846, 21.245], [0.514, 7.586, 23.098], [8.257, 9.341, 24.865], [8.253, 5.845, 24.872], [7.136, 9.335, 21.244], [7.135, 2.346, 21.252], [4.294, 0.588, 24.486], [3.044, 4.095, 22.905], [6.886, 5.841, 23.396], [1.93, 7.615, 19.292], [3.301, 7.591, 20.774], [3.044, 0.588, 22.9], [5.77, 4.09, 23.102], [5.857, 5.827, 19.555], [5.768, 0.589, 23.101], [-0.549, 7.592, 19.207], [3.0, 5.848, 24.863], [7.113, 5.842, 21.177], [1.884, 4.147, 19.258], [4.298, 4.09, 24.489], [3.213, 0.636, 20.748], [5.768, 7.59, 23.104], [3.23, 4.046, 20.748], [0.517, 0.588, 23.098], [8.296, 0.59, 22.911], [8.256, 2.339, 24.866], [5.443, 9.34, 24.918], [0.514, 4.092, 23.092], [1.632, 9.337, 23.382], [3.001, 9.341, 24.855], [8.55, 0.577, 20.739], [0.603, 9.331, 19.722], [-0.949, 0.588, 24.492], [8.295, 4.092, 22.912], [4.294, 7.589, 24.49], [5.941, 6.059, 16.458], [-0.948, 4.089, 24.493], [7.145, 4.06, 19.233], [-0.951, 7.587, 24.496], [-0.627, 4.305, 19.175], [0.198, 5.834, 24.916], [-0.838, 9.297, 21.13], [0.199, 2.342, 24.909], [4.673, 4.024, 19.173], [1.92, 2.33, 21.185], [5.861, 2.336, 19.704], [1.634, 5.84, 23.384], [6.884, 9.34, 23.394], [3.001, 2.34, 24.854], [8.543, 4.11, 20.732], [5.442, 2.339, 24.913], [4.43, 2.331, 21.072], [-0.912, 2.34, 20.782], [6.886, 2.339, 23.392], [8.525, 7.58, 20.766], [1.633, 2.341, 23.38], [4.713, 7.638, 19.217], [4.404, 9.37, 21.054], [8.296, 7.586, 22.912], [-0.827, 5.874, 21.106], [0.624, 5.847, 19.678], [5.859, 9.366, 19.704], [3.043, 7.588, 22.902], [1.075, 6.088, 16.125], [7.131, 0.595, 19.268], [-0.27, 1.17, 14.844], [7.967, 9.545, 14.424], [3.712, 8.206, 16.798], [6.63, 1.208, 15.504], [4.795, 3.087, 12.48], [9.452, 8.06, 16.434], [-0.62, 0.374, 19.19], [3.053, 2.868, 16.817], [8.818, 4.496, 16.535], [7.366, 0.586, 10.17]]}, "run_times": ["melt and quench of 2 cells with the learned potential PET-MAD, 64 runs (156 atoms): 2,062 to 5,764 s each on 4 vCPUs (AMD EPYC, Intel Xeon).", "r²SCAN relaxation, 125 runs (156 atoms): 145 to 1,074 s each on 16 vCPUs (AMD EPYC, Intel Xeon).", "HSE06 single point, 4 runs (156 atoms): 440 to 993 s each on 16 vCPUs (AMD EPYC, Intel Xeon)."]}